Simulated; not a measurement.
{"material": "Hg₀.₃₁₂₅Mg₀.₆₈₇₅Se/Al₀.₂₅Ga₀.₇₅Sb on CdSe(110)", "family": "junctions between semiconductors of different families", "design": {"substrate": "CdSe", "face": "110", "first": "Hg0.3125Mg0.6875Se", "second": "Al0.25Ga0.75Sb"}, "junction": "Hg₀.₃₁₂₅Mg₀.₆₈₇₅Se/Al₀.₂₅Ga₀.₇₅Sb on CdSe(110)", "substrate": "CdSe", "face": "110", "method": "VASP. Each layer is strained to the substrate's lattice and relaxed in r²SCAN+rVV10. Its band edges are HSE06's, plus the shift that spin–orbit coupling gives the valence edge in r²SCAN. A superlattice of the two, relaxed in r²SCAN, lines them up. An alloy's conduction edge is the centre of its lowest unfolded valley. Its valence edge comes from the centre of its cell's three top levels, split again by the standard three-band formula, with its parents' calculated splitting under this strain and the cell's own strength of spin–orbit coupling.", "check_against_measurements": {"summary": "Against 14 measured junctions between families, the barrier for holes missed by 0.38 eV on average and by up to 0.75. Ten have germanium or its tin alloy as one side, six of them from one laboratory, and all ten steps came out too large in size. Only two join a III–V to a II–VI, and both came out about 0.2 eV too small. The other two, with silicon and copper chloride, came out 0.6 eV too small, and silicon-rich layers were left out of these rules after that was seen. Ten were measured on (001), where the offset depends on the interface's make-up, and all were calculated on (110). Barriers for electrons missed by 0.34 on average, their changes were no better than predicting none, and the gaps weren't scored.", "properties": {"barrier for holes": {"bar": "missed, with values 0.38 eV off on average against a bar of 0.34, though its error in a change is 0.17 where predicting no change has 0.49", "least_change_taken_as_resolved": "0.65 eV"}}, "failed": {"barrier for electrons": "an error in a change of 0.34 eV, against a bar of 0.17 and 0.33 for predicting no change"}}, "limits": "The atoms are at rest and the interfaces abrupt. Each layer is taken as coherent and uniform, whether or not it could be grown so. This method's gaps are mostly too small, by up to about 0.3 eV in cubic III–V compounds, 0.5 in cubic II–VI ones and 0.9 in ZnO, so it can close a narrow gap that is really open. Real interfaces between families mix and dope each other, which is left out. Against the centre of the top levels in cells of 256 atoms, in r²SCAN without spin–orbit coupling, an alloy's valence edge was mostly within 0.04 eV, but up to 0.12 too low in alloys of very unlike anions, whose highest, partly localised level lay up to 0.18 above it. The small cell also mixes the valleys, so the conduction edge can lie 0.3 eV above the cell's lowest level, and is then uncertain by about 0.1.", "definition": "A barrier is the step in energy that a carrier meets in passing from the first layer into the second, as the mean of the superlattice's two interfaces. For electrons it is the second layer's conduction edge less the first's, and for holes the first layer's valence edge less the second's.", "barriers_eV": {"HSE06": {"electrons": 0.702, "holes": -1.427}, "HSE06 with spin–orbit coupling": {"electrons": 0.702, "holes": -1.59}}, "alignment_as_calculated": "of type II, with electrons in the first layer and holes in the second, whose edges lie 0.17 eV apart (within the method's error of touching)", "first_layer": {"material": "Hg0.3125Mg0.6875Se", "cell": "one special quasirandom structure of 32 atoms", "unstrained_a_by_Vegards_law_A": 6.005, "mean_strain_in_plane_percent": 1.83, "strain_along_growth_axis_percent": -1.81, "mean_tensile_stress_in_plane_GPa": 1.5, "mean_bond_lengths_A": {"Hg–Se": 2.683, "Mg–Se": 2.589}, "band_gap_eV": {"HSE06": 1.816, "HSE06 with spin–orbit coupling": 1.763}, "HSE06_valleys_above_conduction_edge_eV": {"Γ": [0.0], "L": [1.61, 1.42, 1.45, 1.47], "X": [1.93, 1.93, 1.95], "Δ": [2.06, 2.06, 2.04]}, "splitting_of_top_two_valence_bands_from_its_parents_under_this_strain_eV": 0.131, "small_cells_own_highest_level_above_the_valence_edge_eV": 0.049, "structure_before_relaxing": {"cell_A": [[8.648, 0.0, 0.0], [0.0, 12.23, 0.0], [0.0, 0.0, 8.4]], "symbols": ["Hg", "Se", "Mg", "Se", "Hg", "Se", "Hg", "Se", "Mg", "Se", "Hg", "Se", "Mg", "Se", "Mg", "Se", "Hg", "Se", "Mg", "Se", "Mg", "Se", "Mg", "Se", "Mg", "Se", "Mg", "Se", "Mg", "Se", "Mg", "Se"], "positions_A": [[0.0, 0.0, 1.05], [0.0, 1.529, 3.15], [2.162, 3.058, 3.15], [2.162, 4.586, 1.05], [0.0, 0.0, 5.25], [0.0, 1.529, 7.35], [2.162, 3.058, 7.35], [2.162, 4.586, 5.25], [0.0, 6.115, 1.05], [0.0, 7.644, 3.15], [2.162, 9.172, 3.15], [2.162, 10.701, 1.05], [0.0, 6.115, 5.25], [0.0, 7.644, 7.35], [2.162, 9.172, 7.35], [2.162, 10.701, 5.25], [4.324, 0.0, 1.05], [4.324, 1.529, 3.15], [6.486, 3.058, 3.15], [6.486, 4.586, 1.05], [4.324, 0.0, 5.25], [4.324, 1.529, 7.35], [6.486, 3.058, 7.35], [6.486, 4.586, 5.25], [4.324, 6.115, 1.05], [4.324, 7.644, 3.15], [6.486, 9.172, 3.15], [6.486, 10.701, 1.05], [4.324, 6.115, 5.25], [4.324, 7.644, 7.35], [6.486, 9.172, 7.35], [6.486, 10.701, 5.25]]}, "structure_after_relaxing": {"cell_A": [[8.648, 0.0, 0.0], [0.0, 12.23, 0.0], [0.0, 0.0, 8.339]], "symbols": ["Hg", "Se", "Mg", "Se", "Hg", "Se", "Hg", "Se", "Mg", "Se", "Hg", "Se", "Mg", "Se", "Mg", "Se", "Hg", "Se", "Mg", "Se", "Mg", "Se", "Mg", "Se", "Mg", "Se", "Mg", "Se", "Mg", "Se", "Mg", "Se"], "positions_A": [[-0.005, -0.02, 1.05], [-0.009, 1.665, 3.132], [2.183, 3.044, 3.124], [2.168, 4.675, 1.118], [-0.035, -0.048, 5.203], [-0.061, 1.632, 7.291], [2.179, 3.1, 7.28], [2.168, 4.691, 5.115], [-0.008, 6.093, 1.035], [-0.061, 7.602, 3.131], [2.191, 9.08, 3.152], [2.17, 10.662, 0.994], [-0.009, 6.092, 5.217], [-0.016, 7.639, 7.293], [2.141, 9.09, 7.288], [2.21, 10.712, 5.283], [4.351, -0.009, 1.049], [4.334, 1.602, 3.199], [6.466, 3.091, 3.127], [6.48, 4.624, 1.042], [4.326, -0.023, 5.205], [4.39, 1.572, 7.229], [6.463, 3.112, 7.296], [6.484, 4.629, 5.212], [4.332, 6.096, 1.036], [4.431, 7.596, 3.127], [6.511, 9.143, 3.141], [6.496, 10.604, 1.037], [4.336, 6.097, 5.216], [4.305, 7.636, 7.295], [6.463, 9.094, 7.287], [6.403, 10.649, 5.22]]}}, "second_layer": {"material": "Al0.25Ga0.75Sb", "cell": "one special quasirandom structure of 32 atoms", "unstrained_a_by_Vegards_law_A": 6.123, "mean_strain_in_plane_percent": -0.13, "strain_along_growth_axis_percent": 0.17, "mean_tensile_stress_in_plane_GPa": -0.2, "mean_bond_lengths_A": {"Al–Sb": 2.661, "Ga–Sb": 2.647}, "band_gap_eV": {"HSE06": 1.091, "HSE06 with spin–orbit coupling": 0.876}, "HSE06_valleys_above_conduction_edge_eV": {"Γ": [0.0], "L": [0.09, 0.09, 0.08, 0.09], "Δ": [0.33, 0.33, 0.32], "X": [0.42, 0.42, 0.42]}, "splitting_of_top_two_valence_bands_from_its_parents_under_this_strain_eV": 0.011, "small_cells_own_highest_level_above_the_valence_edge_eV": 0.001, "structure_before_relaxing": {"cell_A": [[8.648, 0.0, 0.0], [0.0, 12.23, 0.0], [0.0, 0.0, 8.666]], "symbols": ["Al", "Sb", "Al", "Sb", "Ga", "Sb", "Ga", "Sb", "Ga", "Sb", "Al", "Sb", "Ga", "Sb", "Ga", "Sb", "Ga", "Sb", "Al", "Sb", "Ga", "Sb", "Ga", "Sb", "Ga", "Sb", "Ga", "Sb", "Ga", "Sb", "Ga", "Sb"], "positions_A": [[0.0, 0.0, 1.083], [0.0, 1.529, 3.25], [2.162, 3.058, 3.25], [2.162, 4.586, 1.083], [0.0, 0.0, 5.416], [0.0, 1.529, 7.583], [2.162, 3.058, 7.583], [2.162, 4.586, 5.416], [0.0, 6.115, 1.083], [0.0, 7.644, 3.25], [2.162, 9.172, 3.25], [2.162, 10.701, 1.083], [0.0, 6.115, 5.416], [0.0, 7.644, 7.583], [2.162, 9.172, 7.583], [2.162, 10.701, 5.416], [4.324, 0.0, 1.083], [4.324, 1.529, 3.25], [6.486, 3.058, 3.25], [6.486, 4.586, 1.083], [4.324, 0.0, 5.416], [4.324, 1.529, 7.583], [6.486, 3.058, 7.583], [6.486, 4.586, 5.416], [4.324, 6.115, 1.083], [4.324, 7.644, 3.25], [6.486, 9.172, 3.25], [6.486, 10.701, 1.083], [4.324, 6.115, 5.416], [4.324, 7.644, 7.583], [6.486, 9.172, 7.583], [6.486, 10.701, 5.416]]}, "structure_after_relaxing": {"cell_A": [[8.648, 0.0, 0.0], [0.0, 12.23, 0.0], [0.0, 0.0, 8.674]], "symbols": ["Al", "Sb", "Al", "Sb", "Ga", "Sb", "Ga", "Sb", "Ga", "Sb", "Al", "Sb", "Ga", "Sb", "Ga", "Sb", "Ga", "Sb", "Al", "Sb", "Ga", "Sb", "Ga", "Sb", "Ga", "Sb", "Ga", "Sb", "Ga", "Sb", "Ga", "Sb"], "positions_A": [[-0.001, -0.002, 1.077], [-0.0, 1.519, 3.261], [2.164, 3.06, 3.255], [2.162, 4.594, 1.074], [-0.002, -0.003, 5.43], [-0.002, 1.541, 7.58], [2.164, 3.065, 7.585], [2.164, 4.598, 5.43], [-0.003, 6.12, 1.078], [-0.009, 7.634, 3.254], [2.165, 9.17, 3.253], [2.171, 10.696, 1.072], [-0.003, 6.121, 5.431], [-0.001, 7.65, 7.59], [2.165, 9.17, 7.586], [2.163, 10.704, 5.431], [4.327, -0.004, 1.078], [4.324, 1.511, 3.254], [6.484, 3.06, 3.255], [6.486, 4.591, 1.073], [4.326, -0.003, 5.431], [4.326, 1.532, 7.59], [6.483, 3.065, 7.585], [6.484, 4.594, 5.431], [4.327, 6.12, 1.078], [4.333, 7.631, 3.256], [6.483, 9.168, 3.253], [6.477, 10.687, 1.08], [4.327, 6.121, 5.431], [4.324, 7.646, 7.589], [6.483, 9.17, 7.586], [6.485, 10.695, 5.423]]}}, "superlattice_before_relaxing": {"cell_A": [[8.648, 0.0, 0.0], [0.0, 12.23, 0.0], [0.0, 0.0, 34.025]], "symbols": ["Hg", "Se", "Mg", "Se", "Hg", "Se", "Hg", "Se", "Mg", "Se", "Hg", "Se", "Mg", "Se", "Mg", "Se", "Hg", "Se", "Mg", "Se", "Mg", "Se", "Mg", "Se", "Mg", "Se", "Mg", "Se", "Mg", "Se", "Mg", "Se", "Hg", "Se", "Mg", "Se", "Hg", "Se", "Hg", "Se", "Mg", "Se", "Hg", "Se", "Mg", "Se", "Mg", "Se", "Hg", "Se", "Mg", "Se", "Mg", "Se", "Mg", "Se", "Mg", "Se", "Mg", "Se", "Mg", "Se", "Mg", "Se", "Al", "Sb", "Al", "Sb", "Ga", "Sb", "Ga", "Sb", "Ga", "Sb", "Al", "Sb", "Ga", "Sb", "Ga", "Sb", "Ga", "Sb", "Al", "Sb", "Ga", "Sb", "Ga", "Sb", "Ga", "Sb", "Ga", "Sb", "Ga", "Sb", "Ga", "Sb", "Al", "Sb", "Al", "Sb", "Ga", "Sb", "Ga", "Sb", "Ga", "Sb", "Al", "Sb", "Ga", "Sb", "Ga", "Sb", "Ga", "Sb", "Al", "Sb", "Ga", "Sb", "Ga", "Sb", "Ga", "Sb", "Ga", "Sb", "Ga", "Sb", "Ga", "Sb"], "positions_A": [[8.643, 12.21, 1.05], [8.639, 1.665, 3.132], [2.183, 3.044, 3.124], [2.168, 4.675, 1.118], [8.613, 12.182, 5.203], [8.587, 1.632, 7.291], [2.179, 3.1, 7.28], [2.168, 4.691, 5.115], [8.64, 6.093, 1.035], [8.587, 7.602, 3.131], [2.191, 9.08, 3.152], [2.17, 10.662, 0.994], [8.639, 6.092, 5.217], [8.632, 7.639, 7.293], [2.141, 9.09, 7.288], [2.21, 10.712, 5.283], [4.351, 12.221, 1.049], [4.334, 1.602, 3.199], [6.466, 3.091, 3.127], [6.48, 4.624, 1.042], [4.326, 12.207, 5.205], [4.39, 1.572, 7.229], [6.463, 3.112, 7.296], [6.484, 4.629, 5.212], [4.332, 6.096, 1.036], [4.431, 7.596, 3.127], [6.511, 9.143, 3.141], [6.496, 10.604, 1.037], [4.336, 6.097, 5.216], [4.305, 7.636, 7.295], [6.463, 9.094, 7.287], [6.403, 10.649, 5.22], [8.643, 12.21, 9.389], [8.639, 1.665, 11.471], [2.183, 3.044, 11.463], [2.168, 4.675, 9.457], [8.613, 12.182, 13.542], [8.587, 1.632, 15.63], [2.179, 3.1, 15.619], [2.168, 4.691, 13.454], [8.64, 6.093, 9.374], [8.587, 7.602, 11.47], [2.191, 9.08, 11.491], [2.17, 10.662, 9.333], [8.639, 6.092, 13.556], [8.632, 7.639, 15.632], [2.141, 9.09, 15.627], [2.21, 10.712, 13.622], [4.351, 12.221, 9.388], [4.334, 1.602, 11.537], [6.466, 3.091, 11.466], [6.48, 4.624, 9.381], [4.326, 12.207, 13.544], [4.39, 1.572, 15.568], [6.463, 3.112, 15.635], [6.484, 4.629, 13.551], [4.332, 6.096, 9.375], [4.431, 7.596, 11.466], [6.511, 9.143, 11.48], [6.496, 10.604, 9.376], [4.336, 6.097, 13.555], [4.305, 7.636, 15.634], [6.463, 9.094, 15.625], [6.403, 10.649, 13.559], [8.647, 12.228, 17.755], [8.648, 1.519, 19.939], [2.164, 3.06, 19.933], [2.162, 4.594, 17.752], [8.646, 12.227, 22.108], [8.646, 1.541, 24.258], [2.164, 3.065, 24.263], [2.164, 4.598, 22.107], [8.645, 6.12, 17.756], [8.639, 7.634, 19.932], [2.165, 9.17, 19.931], [2.171, 10.696, 17.75], [8.645, 6.121, 22.109], [8.647, 7.65, 24.268], [2.165, 9.17, 24.264], [2.163, 10.704, 22.109], [4.327, 12.226, 17.756], [4.324, 1.511, 19.932], [6.484, 3.06, 19.933], [6.486, 4.591, 17.751], [4.326, 12.227, 22.108], [4.326, 1.532, 24.268], [6.483, 3.065, 24.263], [6.484, 4.594, 22.109], [4.327, 6.12, 17.756], [4.333, 7.631, 19.934], [6.483, 9.168, 19.931], [6.477, 10.687, 17.758], [4.327, 6.121, 22.109], [4.324, 7.646, 24.266], [6.483, 9.17, 24.264], [6.485, 10.695, 22.1], [8.647, 12.228, 26.428], [8.648, 1.519, 28.613], [2.164, 3.06, 28.607], [2.162, 4.594, 26.426], [8.646, 12.227, 30.782], [8.646, 1.541, 32.932], [2.164, 3.065, 32.937], [2.164, 4.598, 30.781], [8.645, 6.12, 26.429], [8.639, 7.634, 28.605], [2.165, 9.17, 28.605], [2.171, 10.696, 26.424], [8.645, 6.121, 30.782], [8.647, 7.65, 32.942], [2.165, 9.17, 32.938], [2.163, 10.704, 30.783], [4.327, 12.226, 26.43], [4.324, 1.511, 28.606], [6.484, 3.06, 28.607], [6.486, 4.591, 26.424], [4.326, 12.227, 30.782], [4.326, 1.532, 32.942], [6.483, 3.065, 32.937], [6.484, 4.594, 30.783], [4.327, 6.12, 26.429], [4.333, 7.631, 28.608], [6.483, 9.168, 28.605], [6.477, 10.687, 26.432], [4.327, 6.121, 30.782], [4.324, 7.646, 32.94], [6.483, 9.17, 32.938], [6.485, 10.695, 30.774]]}, "superlattice_after_relaxing": {"cell_A": [[8.648, 0.0, 0.0], [0.0, 12.23, 0.0], [0.0, 0.0, 34.025]], "symbols": ["Hg", "Se", "Mg", "Se", "Hg", "Se", "Hg", "Se", "Mg", "Se", "Hg", "Se", "Mg", "Se", "Mg", "Se", "Hg", "Se", "Mg", "Se", "Mg", "Se", "Mg", "Se", "Mg", "Se", "Mg", "Se", "Mg", "Se", "Mg", "Se", "Hg", "Se", "Mg", "Se", "Hg", "Se", "Hg", "Se", "Mg", "Se", "Hg", "Se", "Mg", "Se", "Mg", "Se", "Hg", "Se", "Mg", "Se", "Mg", "Se", "Mg", "Se", "Mg", "Se", "Mg", "Se", "Mg", "Se", "Mg", "Se", "Al", "Sb", "Al", "Sb", "Ga", "Sb", "Ga", "Sb", "Ga", "Sb", "Al", "Sb", "Ga", "Sb", "Ga", "Sb", "Ga", "Sb", "Al", "Sb", "Ga", "Sb", "Ga", "Sb", "Ga", "Sb", "Ga", "Sb", "Ga", "Sb", "Ga", "Sb", "Al", "Sb", "Al", "Sb", "Ga", "Sb", "Ga", "Sb", "Ga", "Sb", "Al", "Sb", "Ga", "Sb", "Ga", "Sb", "Ga", "Sb", "Al", "Sb", "Ga", "Sb", "Ga", "Sb", "Ga", "Sb", "Ga", "Sb", "Ga", "Sb", "Ga", "Sb"], "positions_A": [[8.632, 12.211, 0.853], [8.644, 1.465, 3.166], [2.174, 2.829, 3.157], [2.164, 4.442, 1.069], [8.619, 11.971, 5.21], [8.592, 1.422, 7.311], [2.18, 2.904, 7.263], [2.166, 4.52, 5.106], [8.647, 5.914, 1.122], [8.567, 7.408, 3.195], [2.179, 8.885, 3.102], [2.165, 10.565, 1.016], [8.627, 5.898, 5.272], [8.641, 7.449, 7.327], [2.16, 8.887, 7.269], [2.22, 10.499, 5.265], [4.345, 12.232, 0.889], [4.324, 1.422, 3.255], [6.472, 2.838, 3.176], [6.486, 4.434, 1.073], [4.327, 12.009, 5.216], [4.395, 1.369, 7.247], [6.476, 2.901, 7.289], [6.487, 4.431, 5.218], [4.328, 5.911, 1.106], [4.423, 7.389, 3.184], [6.489, 8.944, 3.103], [6.486, 10.521, 1.053], [4.349, 5.899, 5.272], [4.325, 7.443, 7.329], [6.481, 8.909, 7.262], [6.398, 10.443, 5.192], [8.64, 12.012, 9.421], [8.641, 1.462, 11.512], [2.172, 2.867, 11.455], [2.165, 4.484, 9.445], [8.625, 11.972, 13.584], [8.632, 1.45, 15.697], [2.233, 3.112, 15.834], [2.165, 4.477, 13.451], [8.629, 5.894, 9.394], [8.561, 7.382, 11.503], [2.176, 8.846, 11.435], [2.167, 10.457, 9.311], [8.642, 5.852, 13.575], [8.638, 7.507, 15.612], [2.162, 8.962, 15.595], [2.219, 10.507, 13.553], [4.346, 12.026, 9.412], [4.325, 1.421, 11.56], [6.47, 2.878, 11.433], [6.481, 4.417, 9.366], [4.312, 12.024, 13.556], [4.356, 1.352, 15.633], [6.457, 2.855, 15.553], [6.485, 4.406, 13.514], [4.341, 5.894, 9.39], [4.426, 7.369, 11.498], [6.489, 8.925, 11.447], [6.491, 10.399, 9.36], [4.332, 5.854, 13.575], [4.323, 7.496, 15.62], [6.474, 8.978, 15.57], [6.39, 10.477, 13.487], [8.638, 12.352, 17.734], [8.636, 1.705, 19.89], [2.161, 3.222, 19.996], [2.165, 4.842, 17.897], [8.647, 12.435, 22.075], [8.644, 1.746, 24.232], [2.165, 3.267, 24.299], [2.167, 4.789, 22.141], [8.58, 6.26, 17.795], [8.635, 7.853, 19.918], [2.158, 9.405, 19.917], [2.149, 10.817, 17.692], [8.645, 6.311, 22.081], [8.648, 7.847, 24.246], [2.164, 9.373, 24.274], [2.16, 10.904, 22.118], [4.336, 12.282, 17.775], [4.336, 1.699, 19.873], [6.486, 3.272, 19.939], [6.48, 4.682, 17.698], [4.324, 12.432, 22.067], [4.324, 1.734, 24.237], [6.48, 3.27, 24.28], [6.48, 4.79, 22.12], [4.389, 6.269, 17.81], [4.338, 7.869, 19.923], [6.492, 9.409, 19.948], [6.5, 10.784, 17.712], [4.326, 6.321, 22.077], [4.322, 7.844, 24.246], [6.482, 9.368, 24.281], [6.487, 10.905, 22.127], [8.645, 12.426, 26.39], [8.647, 1.717, 28.569], [2.165, 3.253, 28.636], [2.162, 4.796, 26.459], [8.645, 12.404, 30.71], [8.647, 1.737, 32.829], [2.164, 3.238, 32.912], [2.164, 4.826, 30.794], [8.644, 6.324, 26.412], [8.64, 7.842, 28.585], [2.164, 9.378, 28.627], [2.168, 10.897, 26.436], [8.646, 6.367, 30.779], [8.651, 7.745, 33.009], [2.162, 9.259, 32.942], [2.161, 10.885, 30.834], [4.328, 12.42, 26.386], [4.325, 1.704, 28.562], [6.483, 3.256, 28.632], [6.485, 4.791, 26.446], [4.327, 12.401, 30.714], [4.327, 1.732, 32.84], [6.486, 3.238, 32.912], [6.485, 4.826, 30.795], [4.326, 6.324, 26.413], [4.328, 7.837, 28.588], [6.48, 9.37, 28.634], [6.479, 10.885, 26.451], [4.326, 6.366, 30.781], [4.323, 7.749, 33.004], [6.488, 9.254, 32.946], [6.487, 10.874, 30.829]]}, "run_times": ["r²SCAN+rVV10 relaxation of a strained layer in VASP, 2 runs (32 atoms): 1,134 to 3,076 s each on 16 vCPUs (AMD EPYC).", "r²SCAN and HSE06 levels of a strained layer in VASP, 2 runs (32 atoms): 2,032 to 2,162 s each on 16 vCPUs (AMD EPYC).", "r²SCAN levels of a strained layer, without and with spin–orbit coupling, in VASP, 2 runs (32 atoms): 462 to 816 s each on 16 vCPUs (AMD EPYC).", "r²SCAN relaxation of the superlattice in VASP (128 atoms): 5,805 s on 60 vCPUs (AMD EPYC)."]}